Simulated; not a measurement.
{"material": "amorphous SiO₂/largely crystalline HfO₂ with an oxide layer of 50% Dy and 50% Zr, at 10.9×10¹⁴ cations/cm²", "family": "thinner and thicker dipole layers between amorphous silica and largely crystalline hafnia", "design": {"dopant": "Dy", "codopant": "Zr", "share": 50, "cations": 12}, "added_cations_1e14_per_cm2": {"Dy": 5.44, "Zr": 5.44}, "method": "Learned potentials made this structure. NEP89 quenched the two films, and PET-MAD relaxed them, and then, with every mass set to 25 u, melted the middle of the stack at 5000 K, held it at 3200 K for 4.5 ps, cooled it to 1400 K in 9 ps and then to 100 K, and relaxed it. r²SCAN in our DFT code at 500 eV (PAW, Γ point, dipole correction) then relaxed it for up to 12 steps, towards 0.12 eV/Å. Atoms tagged 0 stayed where the potentials put them, and those tagged 2 moved as one body. The undoped stacks' and crystalline oxides' values were calculated beforehand in our DFT code, with the same PAW files. A threshold shift is the vacuum step of a blank, which is the same stack with a layer of HfO₂, less this stack's. The learned potential is poor for open 4f shells, so it melted Y in place of Dy, and only the DFT relaxation tells the two apart. There Dy is trivalent, with its 4f electrons held in the core, so their levels are left out of the gap. The blank's layer has as many cations as this one. What HSE06 adds to the blank is taken from a blank with eight. No cell was tested for whether bonds still join the silica to the hafnia.", "check_against_measurements": "At this dose the method failed its check. With La, Al and Y, mean shifts from the blank were 0.37 V off, where predicting no shift gives 0.29, though the three came out in the measured order. From the stack with no layer, which wasn't the check's zero, they were 0.20 V off. The measured values were interpolated or scaled from other doses, and the other elements and quantities are unchecked at this one. Measured with Dy alone, in other stacks: about −0.25 V from a 1 nm cap, of which an unknown share reached the interface (Van Elshocht et al., Journal of Vacuum Science and Technology B 27, 209, 2009). No measured shift was compared for Zr.", "limits": "There is no silicon channel, gate metal or fixed charge, and the layer was put at the interface by hand. The potentials have no explicit long-range electrostatics. PET-MAD's energies favour large dipoles more than r²SCAN's do, so it probably exaggerates differences between layers. The slab's free faces can set its gap. The melt's height is fixed by an assumed volume for each oxide, which the added thickness mostly repeats.", "note": "This is one small glass. Its step scatters from glass to glass by 0.6 to 1.2 V, depending on the layer, so only the mean of many is a prediction. A state's shares are as our DFT code divides it among the atoms, and another division would give other shares.", "caution": "Some of these results are doubtful; see the notes after them.", "zero_of_the_shifts": "The blank only adds HfO₂ to HfO₂, which should shift nothing, yet its vacuum step lies 0.41 ± 0.05 V from that of the stack with no layer, for an unknown cause. So the zero of these shifts is unsure by about that much, and those from the blank were mostly more negative than the measured ones. This layer's mean shift is negative from the blank and positive from the stack with no layer, so the calculation doesn't show which way it moves a threshold.", "threshold_shift_of_all_cells_V": {"mean": -0.297, "standard_error": 0.068, "cells": 128, "mean_from_the_stack_with_no_layer": 0.113}, "r2SCAN": {"vacuum_step_hafnia_less_silica_eV": -1.251, "slab_gap_eV": 3.892, "highest_filled_state_shares": {"O": 0.95, "Si": 0.01, "Hf": 0.02, "Dy": 0.01, "Zr": 0.01}, "lowest_empty_state_shares": {"O": 0.44, "Si": 0.0, "Hf": 0.55, "Dy": 0.0, "Zr": 0.01}, "threshold_shift_V": 0.108, "largest_force_left_eV_per_angstrom": 0.097, "dopants": {"Dy": {"effective_coordination_number": 5.85, "oxygen_bond_angstrom": 2.291, "share_of_its_oxygens_on_Si": 0.26, "share_of_its_oxygens_on_Hf": 0.62}, "Zr": {"effective_coordination_number": 5.09, "oxygen_bond_angstrom": 2.079, "share_of_its_oxygens_on_Si": 0.31, "share_of_its_oxygens_on_Hf": 0.42}}, "Si_O_Si_bridges": 43, "oxygens_on_one_Si": 11, "O_O_bonds": 0}, "structure_from_the_learned_potentials": {"cell_angstrom": [10.5, 10.5, 31.0], "elements": "O O O O O O Si O Si Si Si O O O O O Si Si Si O O O O O O Si Si Si O O O Si O O O O Si O O O O Si O O O O Si Si O O Si Si O O Si O O O O O Si Si Si Si O O O Si O O O Si O O Hf O O Hf O Hf O O O Hf O Hf O O O O Hf O Hf Hf Hf Hf O O O O O O Hf O O O Hf O Hf O O O O Hf O O Hf Hf O O O Hf O O Hf O Hf O O O Hf Hf O O O Hf Hf O O O O Hf O O O O O Dy O O O O Zr O Dy O O O O Dy O O O O Zr Zr Zr O O O O Dy Dy O Zr Dy Zr", "tags": "101110011011010001010010011000100001011110010000100011110011111001010101211122122221221112212111211211222111121122221212211221122111221221112221111111111111111111111111111111111", "positions_angstrom": [[7.77, 2.498, 10.252], [5.072, 6.774, 6.755], [5.074, 6.588, 10.417], [7.848, 4.52, 11.843], [8.595, 2.213, 14.783], [7.881, 7.636, 6.418], [1.552, 8.604, 6.76], [8.567, 4.978, 16.227], [4.379, 5.134, 10.022], [4.148, 9.952, 6.593], [7.648, 9.827, 11.424], [1.364, 6.077, 12.596], [2.979, 3.093, 6.662], [3.697, 0.57, 10.605], [3.766, 5.393, 8.485], [9.77, 1.144, 8.85], [4.413, 2.364, 6.894], [8.556, 10.145, 16.808], [8.202, 1.289, 9.254], [3.148, 4.628, 10.964], [1.189, 4.68, 8.244], [5.832, 3.13, 6.586], [5.428, 8.541, 14.74], [2.469, 7.542, 7.625], [9.342, 5.638, 5.697], [0.604, 7.06, 11.606], [3.001, 0.957, 12.019], [9.357, 4.074, 6.144], [6.7, 7.83, 8.61], [0.802, 9.751, 7.624], [1.027, 6.754, 10.081], [0.252, 5.694, 9.105], [4.373, 0.968, 6.046], [9.897, 6.681, 8.105], [2.63, 5.498, 6.162], [7.639, 6.124, 10.001], [3.447, 0.871, 9.047], [6.527, 2.678, 12.691], [0.55, 9.925, 10.258], [1.872, 3.896, 13.509], [9.474, 6.766, 11.771], [7.42, 2.819, 6.866], [1.883, 1.278, 8.864], [3.555, 2.434, 12.388], [0.444, 3.66, 6.056], [4.423, 2.023, 8.482], [1.805, 4.212, 6.787], [0.62, 0.262, 8.863], [6.946, 8.331, 11.264], [3.784, 10.035, 8.186], [9.432, 7.019, 6.565], [6.34, 7.835, 7.032], [6.918, 10.369, 12.768], [9.855, 4.779, 10.095], [6.522, 7.26, 10.09], [2.921, 7.879, 14.829], [8.34, 2.939, 5.458], [7.462, 1.465, 7.799], [4.317, 5.55, 16.012], [0.983, 8.486, 12.266], [3.192, 4.013, 12.514], [8.748, 5.544, 10.974], [0.827, 5.14, 13.827], [3.541, 6.37, 7.21], [8.438, 3.956, 7.542], [5.595, 4.033, 10.369], [2.795, 9.296, 5.888], [6.805, 3.354, 11.242], [5.598, 9.187, 6.468], [7.548, 10.493, 9.968], [0.24, 7.899, 6.021], [0.356, 10.029, 11.975], [7.738, 3.068, 23.524], [10.47, 9.615, 19.498], [8.626, 4.854, 20.034], [9.187, 6.453, 18.793], [7.738, 10.069, 23.525], [3.9, 1.314, 24.021], [0.241, 10.164, 13.774], [1.234, 6.564, 25.116], [7.782, 1.316, 25.482], [10.266, 6.566, 23.723], [10.265, 3.065, 23.725], [5.859, 3.04, 21.816], [2.529, 4.814, 25.493], [1.235, 3.064, 25.117], [2.561, 6.488, 19.506], [6.95, 4.566, 21.217], [9.741, 1.294, 21.903], [7.782, 4.816, 25.48], [6.489, 3.063, 25.111], [5.025, 6.537, 19.951], [9.152, 4.815, 24.009], [0.351, 2.929, 21.472], [8.309, 3.05, 16.848], [5.869, 10.19, 21.613], [0.088, 1.314, 25.537], [6.865, 1.465, 21.208], [7.73, 6.834, 20.72], [5.342, 1.313, 25.542], [4.498, 4.839, 21.946], [0.811, 7.977, 16.924], [1.235, 10.063, 25.117], [0.088, 4.815, 25.539], [2.488, 6.567, 23.535], [3.437, 4.292, 18.019], [1.31, 9.823, 17.865], [6.443, 3.168, 15.669], [3.264, 1.49, 20.2], [10.264, 10.064, 23.726], [4.733, 1.813, 17.806], [4.412, 1.312, 22.023], [5.013, 10.064, 23.73], [6.488, 6.563, 25.11], [2.529, 1.317, 25.494], [5.341, 8.313, 25.542], [8.692, 8.375, 19.8], [9.152, 1.314, 24.009], [9.511, 8.615, 21.751], [2.487, 3.068, 23.534], [7.739, 6.568, 23.524], [3.605, 8.215, 19.993], [2.422, 2.593, 16.04], [2.53, 8.316, 25.491], [3.901, 8.314, 24.02], [10.104, 3.394, 19.692], [6.047, 6.43, 21.656], [5.342, 4.814, 25.542], [7.781, 8.315, 25.479], [7.6, 3.511, 18.704], [9.822, 6.435, 16.833], [0.493, 9.992, 21.486], [0.087, 8.313, 25.539], [5.013, 3.064, 23.73], [7.158, 9.581, 20.203], [6.489, 10.063, 25.111], [9.152, 8.314, 24.009], [8.392, 8.825, 17.727], [0.772, 5.293, 17.544], [4.974, 8.3, 21.846], [5.013, 6.563, 23.728], [3.9, 4.814, 24.021], [2.487, 10.07, 23.535], [9.591, 4.6, 21.846], [4.834, 2.946, 20.088], [1.368, 0.912, 12.031], [9.431, 7.714, 15.068], [0.569, 1.532, 15.103], [1.009, 6.083, 15.142], [3.47, 10.348, 13.094], [9.857, 4.586, 13.676], [4.276, 4.951, 13.238], [4.318, 3.058, 16.422], [2.158, 8.962, 21.024], [7.773, 4.45, 14.14], [4.988, 1.068, 15.146], [2.023, 1.047, 18.64], [2.19, 3.463, 20.358], [3.038, 8.72, 18.13], [2.555, 6.464, 17.147], [10.162, 10.393, 16.546], [7.929, 1.012, 17.488], [10.223, 2.618, 16.796], [2.041, 10.18, 15.831], [3.659, 4.867, 19.94], [4.656, 6.554, 14.426], [6.831, 1.332, 14.322], [7.725, 10.114, 15.384], [9.185, 9.756, 11.904], [1.672, 1.22, 21.364], [6.672, 6.345, 14.048], [1.311, 3.271, 18.073], [6.452, 1.437, 19.012], [4.593, 10.332, 19.997], [3.91, 9.862, 14.917], [7.564, 8.353, 14.059], [0.851, 8.498, 14.857]]}, "structure_after_r2SCAN": {"cell_angstrom": [10.5, 10.5, 31.0], "elements": "O O O O O O Si O Si Si Si O O O O O Si Si Si O O O O O O Si Si Si O O O Si O O O O Si O O O O Si O O O O Si Si O O Si Si O O Si O O O O O Si Si Si Si O O O Si O O O Si O O Hf O O Hf O Hf O O O Hf O Hf O O O O Hf O Hf Hf Hf Hf O O O O O O Hf O O O Hf O Hf O O O O Hf O O Hf Hf O O O Hf O O Hf O Hf O O O Hf Hf O O O Hf Hf O O O O Hf O O O O O Dy O O O O Zr O Dy O O O O Dy O O O O Zr Zr Zr O O O O Dy Dy O Zr Dy Zr", "tags": "101110011011010001010010011000100001011110010000100011110011111001010101211122122221221112212111211211222111121122221212211221122111221221112221111111111111111111111111111111111", "positions_angstrom": [[7.801, 2.489, 10.247], [5.072, 6.774, 6.755], [5.106, 6.532, 10.411], [7.846, 4.518, 11.813], [8.778, 2.095, 14.657], [7.881, 7.636, 6.418], [1.552, 8.604, 6.76], [8.761, 4.823, 16.121], [4.404, 5.085, 10.001], [4.148, 9.952, 6.593], [7.705, 9.761, 11.368], [1.432, 6.004, 12.491], [2.979, 3.093, 6.662], [3.72, 0.515, 10.58], [3.766, 5.393, 8.485], [9.77, 1.144, 8.85], [4.413, 2.364, 6.894], [8.771, 9.976, 16.656], [8.202, 1.289, 9.254], [3.178, 4.52, 10.91], [1.189, 4.68, 8.244], [5.832, 3.13, 6.586], [5.612, 8.445, 14.596], [2.469, 7.542, 7.625], [9.342, 5.638, 5.697], [0.647, 7.02, 11.565], [3.07, 0.872, 12.017], [9.357, 4.074, 6.144], [6.7, 7.83, 8.61], [0.802, 9.751, 7.624], [1.052, 6.762, 10.033], [0.252, 5.694, 9.105], [4.373, 0.968, 6.046], [9.897, 6.681, 8.105], [2.63, 5.498, 6.162], [7.685, 6.099, 9.954], [3.447, 0.871, 9.047], [6.603, 2.631, 12.677], [0.586, 9.928, 10.254], [1.936, 3.8, 13.417], [9.509, 6.754, 11.756], [7.42, 2.819, 6.866], [1.883, 1.278, 8.864], [3.657, 2.336, 12.379], [0.444, 3.66, 6.056], [4.423, 2.023, 8.482], [1.805, 4.212, 6.787], [0.62, 0.262, 8.863], [6.989, 8.272, 11.239], [3.784, 10.035, 8.186], [9.432, 7.019, 6.565], [6.34, 7.835, 7.032], [6.986, 10.331, 12.688], [9.884, 4.764, 10.099], [6.545, 7.21, 10.07], [3.092, 7.74, 14.744], [8.34, 2.939, 5.458], [7.462, 1.465, 7.799], [4.552, 5.475, 15.884], [1.085, 8.43, 12.205], [3.274, 3.91, 12.458], [8.768, 5.527, 10.966], [0.899, 5.047, 13.704], [3.541, 6.37, 7.21], [8.438, 3.956, 7.542], [5.628, 3.988, 10.331], [2.795, 9.296, 5.888], [6.827, 3.331, 11.235], [5.598, 9.187, 6.468], [7.587, 10.46, 9.934], [0.24, 7.899, 6.021], [0.41, 9.965, 11.964], [8.003, 2.89, 23.32], [10.704, 9.481, 19.334], [8.892, 4.686, 19.88], [9.47, 6.295, 18.664], [8.002, 9.891, 23.32], [4.164, 1.137, 23.817], [0.274, 10.043, 13.715], [1.499, 6.386, 24.912], [8.046, 1.139, 25.277], [10.531, 6.388, 23.518], [10.53, 2.887, 23.52], [6.122, 2.871, 21.621], [2.794, 4.636, 25.288], [1.499, 2.886, 24.913], [2.828, 6.32, 19.31], [7.216, 4.407, 21.06], [10.02, 1.118, 21.711], [8.046, 4.638, 25.275], [6.754, 2.885, 24.907], [5.288, 6.359, 19.752], [9.416, 4.637, 23.804], [0.638, 2.749, 21.283], [8.549, 2.891, 16.726], [6.111, 10.011, 21.423], [0.353, 1.136, 25.333], [7.109, 1.281, 21.037], [7.964, 6.669, 20.537], [5.607, 1.135, 25.338], [4.752, 4.664, 21.75], [1.005, 7.833, 16.79], [1.5, 9.885, 24.913], [0.352, 4.637, 25.334], [2.753, 6.39, 23.331], [3.66, 4.119, 17.825], [1.53, 9.681, 17.707], [6.642, 2.997, 15.62], [3.545, 1.33, 19.959], [10.529, 9.886, 23.521], [4.892, 1.605, 17.709], [4.655, 1.15, 21.814], [5.277, 9.886, 23.525], [6.753, 6.385, 24.906], [2.794, 1.139, 25.289], [5.606, 8.135, 25.338], [8.949, 8.201, 19.636], [9.416, 1.136, 23.805], [9.784, 8.423, 21.569], [2.751, 2.891, 23.33], [8.004, 6.39, 23.32], [3.86, 8.038, 19.79], [2.638, 2.426, 15.868], [2.794, 8.138, 25.286], [4.166, 8.136, 23.815], [10.381, 3.222, 19.521], [6.293, 6.256, 21.462], [5.606, 4.636, 25.338], [8.046, 8.137, 25.274], [7.862, 3.318, 18.591], [10.034, 6.285, 16.688], [0.757, 9.827, 21.301], [0.352, 8.135, 25.335], [5.277, 2.886, 23.525], [7.407, 9.401, 20.035], [6.753, 9.885, 24.907], [9.417, 8.136, 23.804], [8.615, 8.651, 17.568], [0.995, 5.139, 17.382], [5.192, 8.125, 21.653], [5.278, 6.385, 23.523], [4.164, 4.636, 23.816], [2.751, 9.892, 23.33], [9.869, 4.429, 21.662], [5.127, 2.797, 19.889], [1.434, 0.856, 12.079], [9.599, 7.594, 14.948], [0.783, 1.406, 14.944], [1.123, 5.968, 15.019], [3.559, 10.232, 13.039], [9.926, 4.522, 13.517], [4.376, 4.85, 13.139], [4.527, 2.849, 16.298], [2.416, 8.77, 20.819], [7.869, 4.34, 14.091], [5.153, 0.938, 15.056], [2.25, 0.901, 18.443], [2.467, 3.297, 20.174], [3.267, 8.576, 17.94], [2.763, 6.34, 16.984], [10.37, 10.235, 16.4], [8.165, 0.849, 17.338], [10.454, 2.467, 16.637], [2.198, 10.049, 15.682], [3.934, 4.696, 19.732], [4.825, 6.466, 14.297], [7.006, 1.212, 14.257], [7.909, 9.966, 15.255], [9.236, 9.627, 11.856], [1.946, 1.033, 21.125], [6.836, 6.252, 13.931], [1.547, 3.121, 17.907], [6.682, 1.241, 18.852], [4.862, 10.165, 19.791], [4.087, 9.725, 14.84], [7.763, 8.228, 13.9], [1.0, 8.38, 14.747]]}, "notes_on_the_results": {"known_limit": "Where our DFT code holds a lanthanide's 4f shell in the core, it uses pslibrary's PAW files with an added f projector. That projector was set by agreement with VASP, so a repeat in VASP isn't wholly independent. "}, "run_times": ["melt and quench of 2 cells with the learned potential PET-MAD, 64 runs (177 atoms): 2,281 to 5,021 s each on 4 vCPUs (AMD EPYC, Intel Xeon).", "r²SCAN relaxation in our DFT code, 128 runs (177 atoms): 111 to 1,542 s each on 16 vCPUs (AMD EPYC, Intel Xeon).", "HSE06 single point in our DFT code, 4 runs (177 atoms): 526 to 774 s each on 16 vCPUs (AMD EPYC)."]}